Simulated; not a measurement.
{"formula": "Ba3MgAg2", "space_group": "P4/mmm", "property": "plasma frequency and Fermi velocity", "method": {"name": "r²SCAN", "program": "The DFT code and BoltzTraP2 26.3.1", "known_error": "In our tests on 28 metals, its plasma frequencies missed the measured ones by 13% in the median and were mostly too high, most of all in the magnets Fe and FeSn, at 1.7 and 2.6 times the measured."}, "notes": ["BoltzTraP2 interpolated the bands from 612 irreducible k-points. The sums over the Fermi surface are at 300 K, without spin–orbit coupling. The plasma frequency is Drude's, unscreened. All electrons are taken to have one mean free path λ, which isn't calculated. Correlations that make electrons heavier are left out."], "values": {"plasma_frequency_eV": 3.63, "rms_fermi_velocity_1e5_m_per_s": 4.54, "resistivity_times_mean_free_path_1e-16_ohm_m2": 18.4, "lowest_plasma_frequency_eV": 3.56, "highest_plasma_frequency_eV": 3.77, "resistivity_times_mean_free_path_along_best_axis_1e-16_ohm_m2": 17.9, "resistivity_times_mean_free_path_along_worst_axis_1e-16_ohm_m2": 19.3}, "structure": {"cell": {"a": 4.113, "c": 12.94}, "sites": [["Ba", "1a", 0, 0, 0], ["Ba", "2g", 0, 0, 0.3116], ["Mg", "1d", 0.5, 0.5, 0.5], ["Ag", "2h", 0.5, 0.5, 0.1591]], "relaxed_in": "r²SCAN", "starting_structure": "a calculated one from the Alexandria database"}, "ground_state": {"method": "r²SCAN", "program": "dft", "energy_above_hull_meV_per_atom": 42, "magnetic_order": "none"}, "notes_on_the_results": {"notes": ["The plasma frequency is 3.56 eV in the ab plane and 3.77 along c, with a root mean square of 3.63. On their own k-mesh, these sums have 0.89 states per eV and atom at the Fermi level.", "The resistivity times λ is 17.9 × 10⁻¹⁶ Ω m² in the ab plane and 19.3 along c, with a harmonic mean of 18.4."]}, "run_times": {"this_property": ["r²SCAN single point with band energies, 2 runs (6 atoms, 196 k-points): 17 s (bands at 45 k-points) and 20 s (bands at 110 k-points) on 4 vCPUs (AMD EPYC).", "r²SCAN single point with band energies, 5 runs (6 atoms, 196 k-points): from 8 s (bands at 234 k-points) to 20 s (bands at 612 k-points) on 16 vCPUs (AMD EPYC), summing to 69 s.", "BoltzTraP2, band interpolation and Boltzmann transport, 4 runs (6 atoms): from 6 s (6 bands, 45 irreducible k-points) to 10 s (7 bands, 612 irreducible k-points) on 4 vCPUs (AMD EPYC), summing to 30 s.", "Together these used 23 vCPU-minutes."]}}